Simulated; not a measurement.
{"formula": "YbS2", "space_group": "P-1", "property": "surface energy and work function", "of": {"face": "(1 0 -2)", "termination": "7 S, with S at 0.17 Å beneath it as cut"}, "method": {"name": "r²SCAN on a slab", "program": "dft", "known_error": "In our r²SCAN tests on four faces of Fe and Ni, work functions were 0.25 to 1.0 eV too low, and Fe's mean surface energy matched measurement; other magnets' are untested."}, "notes": ["The slab was started in the crystal's magnetic order, and no other was tried at the face.", "Its f electrons can settle in other orbitals than the crystal's, which isn't checked directly. In our tests that moved a metal's surface energy by about 0.1 J/m², and made an oxide's far too high.", "The surface stress is rough: in our test on one face of a metal, it went from 0.8 to 1.9 N/m with the mesh and the thickness.", "The moments are sizes, for each element's outermost atoms, however deep those lie. Each is within a sphere whose radius is about 0.4 of its atom's shortest bond, so a change in that bond at the face changes the value by that alone.", "The cut breaks 11.8 Yb–S (2.82 to 3.07 Å) and 5.2 S–S (2.22 to 2.63 Å) bonds per nm², for the two new faces together.", "The slab is bare and stoichiometric. A learned potential (PET-OMat) chose its cut, and r²SCAN relaxed it from the crystal's own positions, with its middle held. A reconstruction may have been missed, and no other thickness was tried.", "The values leave out spin–orbit coupling.", "The remaining notes are on the crystal's structure and ground state.", "r²SCAN binds trivalent Yb too weakly, by about 0.6 eV for each Yb atom beyond its usual error, and divalent YbCl₂ by 0.4, in our tests against measurement. It also puts Yb's filled 4f levels too high, which narrows the gap of a compound of divalent Yb or closes it.", "r²SCAN can give a metal moments that are too large, or that the real one lacks, and can choose the wrong order."], "caution": "Some of these results are doubtful; see the notes after them.", "values": {"surface_energy_J_per_m2": null, "work_function_eV": 5.75, "tensile_surface_stress_averaged_over_directions_N_per_m": 1.6, "outer_atoms_move_out_from_slab_middle_A": {"S": {"least": -0.15, "greatest": 0.12}}, "moment_within_spheres_of_topmost_atoms_μB": {"Yb": 0.56}, "their_moment_within_spheres_in_the_crystal_μB": {"Yb": 0.45}}, "structure": {"cell": {"a": 7.78, "b": 8.106, "c": 9.097, "alpha": 70.22, "beta": 85.54, "gamma": 70.67}, "sites": [["Yb", "2i", 0.0579, 0.4777, 0.2841], ["Yb", "2i", 0.0689, 0.9612, 0.7816], ["Yb", "2i", 0.4367, 0.777, 0.4744], ["Yb", "2i", 0.4408, 0.2869, 0.9663], ["S", "2i", 0.1081, 0.5633, 0.9551], ["S", "2i", 0.1247, 0.0893, 0.4384], ["S", "2i", 0.2439, 0.0136, 0.0098], ["S", "2i", 0.2451, 0.5133, 0.5105], ["S", "2i", 0.2511, 0.7404, 0.2432], ["S", "2i", 0.2608, 0.2302, 0.7431], ["S", "2i", 0.3627, 0.1684, 0.3161], ["S", "2i", 0.3885, 0.6735, 0.7995]], "relaxed_in": "r²SCAN", "starting_structure": "a calculated one from the Materials Project", "slab": {"atoms": 72, "thickness_A": 11.3, "surface_cell": {"a": 8.11, "b": 16.71, "gamma": 90.4}}}, "ground_state": {"method": "r²SCAN", "program": "dft", "energy_above_hull_meV_per_atom": 92, "magnetic_order": "ferromagnetic"}, "notes_on_the_results": {"notes": ["Relaxed in a learned potential, the crystal would itself distort in this face's cell. That may have lowered the surface energy by up to 0.54 J/m², so it isn't given as a value. The slab's free planes may have distorted too, so its other values are less sure.", "The atoms of so soft a crystal can stay where they began, with forces under the limit, so the outer atoms' moves are unsure.", "The remaining notes are on the crystal's structure and ground state.", "The crystal's relaxation began in space group C2/c with 6 atoms in the primitive cell, and didn't keep that symmetry.", "Another structure of this formula, one built by analogy with a form of LaS₂, in space group Pnma, lies 39 meV per atom below the crystal.", "With an open 4f shell on Yb, the crystal may really have a gap: in our tests r²SCAN left none in NaYbS₂, to which HSE06 gave 2.2 eV."]}, "run_times": {"this_property": ["The learned potential PET-OMat, first guess at the structure, which DFT may not use (24 atoms): 18 s on 4 vCPUs (AMD EPYC).", "The learned potential PET-OMat, screening and relaxations of candidate slabs, 3 runs (at most 96 atoms): from 2.5 min (1 face) to 14 min (16 faces) on 16 vCPUs, summing to 20 min.", "r²SCAN relaxation in a fixed cell, 3 runs (spin-polarised, cell with vacuum): from 5.6 min (72 atoms, 15 k-points, 8 steps) to 14 min (48 atoms, 20 k-points, 13 steps) on 16 vCPUs, summing to 32 min.", "r²SCAN single point, 6 runs (spin-polarised): from 2.9 min (24 atoms, 378 k-points) to 7.1 min (72 atoms, 24 k-points, cell with vacuum) on 16 vCPUs, summing to 32 min.", "Together these used 22 vCPU-hours.", "These runs were for 3 cuts of its faces together."]}}